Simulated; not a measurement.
{"formula": "NbCo2Ir", "space_group": "Cmcm", "property": "orbital make-up of the electronic states", "method": {"name": "r²SCAN, with Löwdin's projections of the states", "program": "our DFT code", "known_error": "In our tests on 61 crystals, our DFT code and VASP agreed within 0.05 eV on a centre and 1 point on a share nine times in ten, but another choice of orbitals often changes a share by 10 to 60% of itself, and typically moves a centre by 0.1 eV, or by 0.3 for an early metal's d and 0.7 for a metal's p."}, "notes": ["Our DFT code projects the states on free atoms' orbitals, made orthogonal by Löwdin's method, and our own script averages over energy, so counts and shares are approximate.", "A shell's centre is the mean energy of the middle 80% of its filled states, over all its element's atoms, and its marks are the means around their 10% and 90% points. Its count includes its share of the bonds, so a formally empty shell has one too.", "Energies are from the Fermi level, and states are counted down to −12 eV, or −17 for Nb 4d. A shell may have gaps between its marks, so its centre is a mean and needn't be a level. Weight in a distant band can pull a mark far out, and the centre too.", "Densities of states are of both spins, and are converged to about 5%, except beside narrow peaks and in dips. Those at the Fermi level are averaged over about 0.1 eV, so beside a steep edge they take in its tail.", "The rest of the states lies in shells that aren't named, such as most elements' outer s, or in no orbital, as between the atoms. Most metals' empty p shells aren't projected on, so their neighbours' counts and shares take in part of that weight.", "These states are calculated without spin–orbit coupling, which would split Ir 5d.", "The remaining notes are on the crystal's structure and ground state.", "r²SCAN puts the magnetic metals Cr, Fe and Co too low in energy beside many of their compounds, so one that has been made can seem unstable, most of all where that element is among its competing phases.", "r²SCAN can give a metal moments that are too large, or that the real one lacks, and can choose the wrong order."], "structure": {"cell": {"a": 5.397, "b": 9.097, "c": 4.303}, "sites": [["Nb", "4c", 0, 0.1633, 0.25], ["Co", "8g", 0.241, 0.4184, 0.25], ["Ir", "4c", 0, 0.6585, 0.25]], "relaxed_in": "r²SCAN", "starting_structure": "a calculated one from the Open Quantum Materials Database"}, "values": {"filled_shells": {"Nb 4d": {"electrons_per_atom": 4.3, "centre_eV": -3.23, "lower_mark_eV": -5.8, "upper_mark_eV": -0.9}, "Co 3d": {"electrons_per_atom": 7.7, "centre_eV": -2.53, "lower_mark_eV": -4.7, "upper_mark_eV": -1.0}, "Ir 5d": {"electrons_per_atom": 7.9, "centre_eV": -3.74, "lower_mark_eV": -5.6, "upper_mark_eV": -1.3}}, "states_at_the_fermi_level_per_eV_per_atom": 0.51, "mean_states_per_eV_per_atom_in_ranges_from_the_fermi_level": {"−1.5 to 0 eV": 0.97, "−0.3 to 0 eV": 0.42, "0 to 0.3 eV": 0.59, "0 to 1.5 eV": 0.87}, "shares_at_the_fermi_level_percent": {"Co 3d": 56, "Ir 5d": 18, "Nb 4d": 14, "the rest": 11}, "states_at_the_fermi_level_per_eV_per_atom_of_its_element": {"Nb 4d": 0.29, "Co 3d": 0.57, "Ir 5d": 0.37}}, "ground_state": {"method": "r²SCAN", "program": "our DFT code", "energy_above_hull_meV_per_atom": 13, "magnetic_order": "antiferromagnetic"}, "notes_on_the_results": {"notes": ["Within 1.5 eV of the Fermi level the density of states, per eV and atom and averaged over about 0.1 eV, is highest (1.56) at the lower end of that range. Within 1.5 eV of the Fermi level it is lowest (0.39) at −0.25 eV."]}, "run_times": {"this_property": ["Our DFT code, r²SCAN single point with density of states (16 atoms, 224 k-points, 1,440-point k-mesh for the density of states, spin-polarised): 86 s on 16 vCPUs (AMD EPYC)."]}}